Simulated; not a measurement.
{"formula": "C14H16Ag2F6N6O8S2", "space_group": "C2/m", "property": "spin–orbit splittings at the band edges", "method": {"name": "r²SCAN with spin–orbit coupling", "program": "dft", "known_error": "In our tests on 11 semiconductors with no atom heavier than tellurium, r²SCAN's split-off energies were typically 5% under the measured ones (in Carrier and Wei, arXiv:cond-mat/0403409), while its gaps are usually too narrow, and its spin splittings have had only one test against measurement (Sakano et al., arXiv:1205.3005)."}, "notes": ["The bands, and so the gap, were made self-consistent with spin–orbit coupling, with no atom moved.", "The crystal has an inversion, which with time reversal keeps every level twofold, so no band's spins are split.", "Coordinates of k are in the reciprocal axes of the conventional cell.", "The remaining notes are on the crystal's structure and ground state.", "r²SCAN+rVV10 puts Cu's and Ag's filled d levels too high, so such a compound's gap is typically 0.6 to 1.1 eV too narrow, and can close."], "values": {"r²SCAN_gap_without_the_coupling_eV": 1.72, "r²SCAN_gap_with_the_coupling_eV": 1.71, "valence_top_at": "zone-boundary point k = (1, 0, −0.5)", "conduction_bottom_at": "zone-boundary point k = (1, 0, 0)", "valence_spin_splitting_meV": 0, "valence_spin_splitting_coefficient_α_eV_Å": 0, "conduction_spin_splitting_meV": 0, "conduction_spin_splitting_coefficient_α_eV_Å": 0}, "structure": {"cell": {"a": 18.407, "b": 7.132, "c": 8.982, "beta": 99.8}, "sites": [["Ag", "4i", 0.173, 0, 0.3019], ["C", "4i", -0.0031, 0, 0.8507], ["C", "4i", 0.0639, 0, 0.9485], ["C", "4i", 0.3668, 0, 0.0829], ["C", "8j", 0.1167, 0.403, 0.3247], ["C", "8j", 0.242, 0.4028, 0.3416], ["O", "4i", 0.0853, 0, 0.5062], ["O", "4i", 0.3207, 0, 0.3401], ["O", "8j", 0.0657, 0.3283, 0.6777], ["N", "4i", 0.067, 0, 0.0978], ["N", "8j", 0.1793, 0.3057, 0.3314], ["H", "4i", -0.0063, 0, 0.729], ["H", "4i", 0.1156, 0, 0.906], ["H", "8j", 0.0655, 0.326, 0.3191], ["H", "8j", 0.0744, 0.1092, 0.5633], ["H", "8j", 0.2073, 0.1764, 0.6505], ["S", "4i", 0.3918, 0, 0.2907], ["F", "4i", 0.4273, 0, 0.019], ["F", "8j", 0.1734, 0.3482, 0.965]], "relaxed_in": "r²SCAN+rVV10", "starting_structure": "a measured one from the Crystallography Open Database"}, "ground_state": {"method": "r²SCAN+rVV10", "program": "dft", "energy_above_hull_meV_per_atom": 299, "magnetic_order": "none"}, "notes_on_the_results": {"notes": ["Without the coupling, neither edge is a threefold level that lies clear of the other bands, so no split-off energy is given.", "The remaining notes are on the crystal's structure and ground state.", "Its volume ends 8% smaller than in the measured structure from which it began. The calculation leaves out thermal and zero-point expansion."]}, "run_times": {"this_property": ["r²SCAN single point, 2 runs (54 atoms): 12 s (24 k-points) and 19 s (72 k-points) on 16 vCPUs (AMD EPYC).", "r²SCAN single point with band energies, 2 runs (54 atoms, 24 k-points): 18 s (bands at 29 k-points) and 24 s (bands at 51 k-points) on 16 vCPUs (AMD EPYC).", "r²SCAN+SOC single point with band energies (54 atoms, 24 k-points, with a search for the band edges over many further k-points): 40 s on 16 vCPUs (AMD EPYC).", "Together these used 30 vCPU-minutes."]}}